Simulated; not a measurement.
{"formula": "Y4Pt3Ga16", "space_group": "P4/mmm", "property": "electric field gradients and quadrupole couplings", "method": {"name": "r²SCAN", "program": "dft", "known_error": "These runs use's own PAW data, which differ from the ground state's."}, "notes": ["The gradients are for atoms at rest. Vzz is the tensor's principal value of largest size. A coupling is the size of eQVzz/h, for the isotope's tabulated quadrupole moment Q (Stone, IAEA, INDC(NDS)-0833, 2021). A site's number counts its element's sites in the structure's order.", "Spin–orbit coupling is left out, which can move the gradients at and beside Pt. In our tests it moved some heavy elements' by next to nothing, and Bi's in Bi₂Se₃ by over half."], "caution": "Some of these results are doubtful; see the notes after them.", "values": {"sites": {"Y": {"Vzz_1e21_V_per_m2": 3.21, "asymmetry": 0.64}, "Pt1": {"Vzz_1e21_V_per_m2": -3.69, "asymmetry": 0.0, "Vzz_axis": "along c (towards a neighbouring Ga)"}, "Pt2": {"Vzz_1e21_V_per_m2": -3.03, "asymmetry": 0.52, "Vzz_axis": "at right angles to c"}, "Ga1": {"Vzz_1e21_V_per_m2": -1.58, "asymmetry": 0.0, "isotope": "69Ga", "quadrupole_coupling_size_MHz": 6.54, "highest_NQR_line_MHz": 3.27}, "Ga2": {"Vzz_1e21_V_per_m2": 5.15, "asymmetry": 0.0, "isotope": "69Ga", "quadrupole_coupling_size_MHz": 21.3, "highest_NQR_line_MHz": 10.6}, "Ga3": {"Vzz_1e21_V_per_m2": 3.33, "asymmetry": 0.57, "isotope": "69Ga", "quadrupole_coupling_size_MHz": 13.8, "highest_NQR_line_MHz": 7.26}, "Ga4": {"Vzz_1e21_V_per_m2": 11.1, "asymmetry": 0.2, "isotope": "69Ga", "quadrupole_coupling_size_MHz": 45.8, "highest_NQR_line_MHz": 23.0}}}, "structure": {"cell": {"a": 6.168, "c": 11.016}, "sites": [["Y", "4i", 0, 0.5, 0.1915], ["Pt", "1a", 0, 0, 0], ["Pt", "2e", 0, 0.5, 0.5], ["Ga", "2g", 0, 0, 0.2324], ["Ga", "2h", 0.5, 0.5, 0.2015], ["Ga", "4j", 0.2915, 0.2915, 0], ["Ga", "8r", 0.2528, 0.2528, 0.3762]], "relaxed_in": "r²SCAN", "starting_structure": "a calculated one from the Alexandria database"}, "ground_state": {"method": "r²SCAN", "program": "dft", "energy_above_hull_meV_per_atom": 0, "magnetic_order": "none"}, "notes_on_the_results": {"notes": ["At Pt2, a coarser mesh of k-points changes the gradient by 9%.", "By Löwdin's projections in the DFT code, Pt1's d orbitals hold 8.93 electrons, and dxy + dx²−y² − (dxz + dyz)/2 − dz² is +0.02, with z along the axis of Vzz; Pt2's d orbitals hold 8.93 electrons, and dxy + dx²−y² − (dxz + dyz)/2 − dz² is +0.02, with z along the axis of Vzz. These counts move charge from anions to cations, so they compare only between sites with like neighbours, and to about 0.03 electron. A positive imbalance makes Vzz more positive, but uneven p orbitals, which aren't counted, often outweigh it.", "The gradient at Pt1 and Pt2 is what is left of large parts that cancel.", "At Y, Ga1, Ga2, Ga3 and Ga4, a coarser mesh of k-points may change the gradient by up to a quarter, or by 0.04 × 10²¹ V/m² where it is small.", "We haven't compared a gradient at Pt1 and Pt2 with measurement, so the known error doesn't cover it."]}, "run_times": {"this_property": ["r²SCAN single point with electric field gradients (23 atoms, 486 k-points): 92 s on 4 vCPUs (Intel Xeon).", "r²SCAN single point with electric field gradients on a coarser k-mesh as a check (23 atoms, 192 k-points): 1.8 min on 4 vCPUs (Intel Xeon).", "r²SCAN single point (23 atoms, 192 k-points): 30 s on 16 vCPUs (Intel Xeon).", "Together these used 21 vCPU-minutes."]}}